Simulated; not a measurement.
{"formula": "GaN", "space_group": "P6_3mc", "property": "point defect", "of": {"defect": "interstitial Mn"}, "method": {"name": "DD-RSH-CAM supercell at one k-point, with the atoms relaxed from where r²SCAN left them after a search in PBEsol, and corrected for its size, with r²SCAN's changes of energy in a larger supercell of 140 atoms", "program": "VASP 6.6.1, with our DFT code for the band gap and the permittivities, and pydefect 0.10.1 for the correction", "known_error": "Only four levels of V to Ni in semiconductors were checked, which were 0.5 eV from measured ones on average and up to 1.2; those tests had no larger supercell and no relaxation in the hybrid. This method failed a later check on impurities of many sorts, though it would have passed without the cases in Ge. It missed 6 of 24 measured levels, and we allowed at most a fifth. With each missed one put at a band edge, it was off by 19% of the gap on average, and a guess of mid-gap by 28%. That leaves out 82 more, which it hadn't settled or hadn't been run for. Of the 17 in hosts other than Ge it missed 3, and was off by 14%, against that guess's 25%."}, "notes": ["Charges from +5 to −1 were calculated, in a supercell of 72 atoms whose images lie 9.5 Å apart. There, at one mean-value k-point, away from Γ, VASP relaxed 42 defect structures with PBEsol, and then, with r²SCAN, the best at each charge that the defect held. A relaxation stops, often at its first step in the second functional, once it is predicted to gain under 4 meV more in the first or 8 meV in the second, and that gain is counted. One that runs out of steps may have up to 50 meV left. The size correction (after Kumagai and Oba) uses a static permittivity of 9.6 to 10.6 by axis.", "Where Mn has a partly filled d or f shell, its levels are less sure, since its starting structures and spins come from semilocal functionals, and a hybrid too can misplace such a shell.", "Only its likeliest places were calculated, so a lower one may have been missed. Only the nearest neighbours are listed, so longer bonds may be left out.", "The remaining notes are on the crystal's structure and ground state.", "The gap in r²SCAN is typically 20 to 30% too narrow, by our tests."], "caution": "Some of these results are doubtful; see the notes after them.", "structure": {"cell": {"a": 3.183, "c": 5.183}, "sites": [["Ga", "2b", "1/3", "2/3", 0], ["N", "2b", "1/3", "2/3", 0.3768]], "relaxed_in": "r²SCAN", "starting_structure": "a calculated one from the Materials Project"}, "values": {"host_band_gap_eV": 3.63, "stable_charges": null, "transition_levels": [{"charges": "+2/+1", "above_valence_band_eV": null, "below_conduction_band_eV": null}, {"charges": "+1/0", "above_valence_band_eV": null, "below_conduction_band_eV": null}]}, "ground_state": {"method": "r²SCAN", "program": "our DFT code", "energy_above_hull_meV_per_atom": 0, "magnetic_order": "none"}, "notes_on_the_results": {"notes": ["VASP then relaxed the perfect cell and nine of the defect's structures in DD-RSH-CAM, on the same lattice. The perfect cell's atoms hardly moved. The valence-band top is the perfect cell's highest level, moved by r²SCAN's step from its k-point to the true top, and the gap of 3.6 eV is DD-RSH-CAM's by our DFT code. DD-RSH-CAM's share of exact exchange falls from 100% at short range to 18% at long range, which is the inverse of the crystal's electronic permittivity, and is half way between at 0.3 Å.", "With r²SCAN, VASP also relaxed the states that are stable or nearly so in a larger supercell, of 140 atoms whose images lie 12.2 Å apart, and corrected them likewise. That changed their energies by −0.06 eV at +3, −0.11 eV at +2, −0.04 eV at +1 and −0.16 eV at 0. DD-RSH-CAM wasn't run in that cell, and its energies at those charges are given the same changes. A still larger cell might move a level by up to as much again, either way.", "As the Fermi level rises through the gap, the defect's charge seems to go from +2 to +1, then 0. (+2/+1) isn't settled: at a charge of +1, a further electron may well be held like the one before it, but this method can't show by how much. (+1/0) isn't settled: at a charge of +1, a further electron may well be held like the one before it, but this method can't show by how much. It isn't known whether the defect can turn negative.", "Counting from the valence-band top, the study from r²SCAN's energies, in HSE06's gap of 3.2 eV, has (+3/+2) at 0.14 eV; (+2/+1) at 2.55 eV; (+1/0) at 2.89 eV. That puts (+3/+2) 3.05 eV, (+2/+1) 0.64 eV and (+1/0) 0.30 eV below HSE06's conduction-band bottom.", "At a charge of +2, with five unpaired electrons and 91% of the atoms' spin on one Mn, it has 6 N at 2.05 to 2.48 Å and 3 Ga at 2.37 Å.", "In DD-RSH-CAM some of the charge is in a band at a charge of +1, so that state is left out.", "The defect's own relaxation in DD-RSH-CAM gained 0.19 eV at +5, 0.03 eV at +4, 0.04 eV at +3, 0.06 eV at +2, 0.08 eV at 0 and 0.43 eV at −1.", "These further numbers aren't settled. A state at a charge of +1 isn't counted, since some of the charge is in a band. If it is counted, then by DD-RSH-CAM's own states, at +5, +4, +3, +2, +1, 0 and −1, (+2/+1) lies 0.28 eV inside the conduction band, and (+1/0) lies 0.73 eV inside the conduction band. The energy of so spread an electron depends on the cell. At its one k-point, the perfect crystal's lowest empty level lies 1.26 eV above the conduction-band bottom, and the electron gains up to 0.35 eV by exchange with itself.", "The functionals r²SCAN and HSE06 agree that this defect can turn positive (a donor level), but not on its charges: in r²SCAN it is stable at a charge of +3, +2, +1 and 0; in HSE06 at +2, +1 and 0. A level counts here however deep it is, and needn't dope the crystal. Further charges may be stable in HSE06. The defect has no settled list of charges in DD-RSH-CAM. The one level that can be compared is (+2/+1): r²SCAN and HSE06 put it 80% and 89% of the way up their gaps, and differ by 9% of the gap. Levels that aren't settled in HSE06 or DD-RSH-CAM are left out of this comparison, and the functionals may differ more on those. These results aren't independent: each hybrid starts from r²SCAN's structures and spins and tries no other charge, and r²SCAN takes HSE06's band edges.", "Across a series of dopants between the atoms in this crystal, r²SCAN, HSE06 and DD-RSH-CAM mostly agree on the trend of the levels that all three give as values. Among 7 dopants, 11 pairs of those levels have the same charges and lie at least 5% of the gap apart in some functional, and all three put 10 of these pairs in the same order. That leaves out any level that one of them doesn't settle, on which they may agree less. On whether a dopant can turn positive, negative, both or neither anywhere in the gap, they agree for 10 of the 10 whose stable charges all three give."]}, "run_times": {"this_property": ["Our DFT code, r²SCAN DFPT permittivity and Born charges with their ground state (4 atoms, 486 k-points, further k-points of its own for the field's response): 12 s on 4 vCPUs (Intel Xeon).", "Our DFT code, RPA@r²SCAN dielectric matrix at one q-point with its ground state (4 atoms, 18 k-points, 408 empty bands, 150 eV screening cutoff): 4 s on 4 vCPUs (AMD EPYC).", "Our DFT code, DD-RSH-CAM single point (4 atoms, 245 k-points): 9 s on 16 vCPUs (AMD EPYC).", "Our DFT code, r²SCAN single point (4 atoms, 245 k-points): 5 s on 4 vCPUs (AMD EPYC).", "Our DFT code, HSE06 single point (4 atoms, 245 k-points): 9 s on 16 vCPUs (AMD EPYC).", "Our DFT code, r²SCAN single point with band energies (4 atoms, 486 k-points, bands at 4 k-points): 3 s on 4 vCPUs (AMD EPYC).", "Our DFT code, r²SCAN DFPT Γ-point phonons, permittivity and Born charges with their ground state (4 atoms, 486 k-points, further k-points of its own for the field's response): 17 s on 4 vCPUs (AMD EPYC).", "pydefect, finite-size charge corrections, 57 runs: 2 to 4 s each on 4 vCPUs, summing to 2.3 min.", "Its runs, timed or not, include those on the perfect crystal, and the semilocal search for the defect's structures."]}}